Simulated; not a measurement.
{"formula": "Rb3La2PuSe6", "space_group": "C2/m", "property": "band gap", "method": {"name": "HSE06, without phonons or spin–orbit coupling", "program": "dft", "known_error": "We have no test on such magnets, and in our tests on four magnetic dioxides of actinides HSE06 missed the measured gap by 0.3 eV on average."}, "notes": ["The least direct gap is taken within one spin.", "Spin–orbit coupling, which is left out, splits a partly filled f shell, and may change this gap markedly.", "Coordinates of k are in the reciprocal axes of the conventional cell.", "The remaining notes are on the crystal's structure and ground state.", "A partly filled 5f shell has several states in r²SCAN, and a calculation can end in one that is up to 0.1 eV per atom above the lowest, with another gap and another ranking of the magnetic orders.", "r²SCAN puts the filled 5f levels of plutonium too high and the empty ones too low, so the real gap may be much wider than r²SCAN's.", "r²SCAN+rVV10 can choose the wrong magnetic order, or give one to a crystal that really has none."], "caution": "The crystal's structure or ground state is in some doubt; see the notes after the results.", "structure": {"cell": {"a": 7.636, "b": 13.184, "c": 8.271, "beta": 107.92}, "sites": [["Rb", "2a", 0, 0, 0], ["Rb", "4g", 0, 0.3319, 0], ["La", "4h", 0, 0.1665, 0.5], ["Pu", "2d", 0, 0.5, 0.5], ["Se", "4i", 0.2407, 0, 0.7035], ["Se", "8j", 0.2312, 0.3367, 0.7028]], "relaxed_in": "r²SCAN+rVV10", "starting_structure": "a calculated one from the Alexandria database"}, "values": {"band_gap_eV": 2.47, "gap_type": "indirect", "valence_top_at": "Γ", "conduction_bottom_at": "zone-boundary point k = (0, 1, 0)", "least_direct_gap_eV": 2.81, "least_direct_gap_at": "zone-boundary point k = (0, 1, 0)", "band_gap_with_spin_orbit_eV": null}, "ground_state": {"method": "r²SCAN+rVV10", "program": "dft", "energy_above_hull_meV_per_atom": 1, "band_gap_eV": 0.99, "band_gap_with_spin_orbit_eV": 0.86, "magnetic_order": "ferromagnetic", "kind_of_order_is_decided_in_this_method": false}, "notes_on_the_results": {"notes": ["Both edges belong to the majority spin.", "HSE06 with spin–orbit coupling isn't set up here for magnets. The change that the coupling makes in r²SCAN+rVV10 would leave a gap of 2.35 eV, but what it does to this partly filled shell there needn't hold in HSE06.", "The remaining notes are on the crystal's structure and ground state.", "The ground state's moments on plutonium are the spins alone, without the orbital moments that spin–orbit coupling brings. The real moments on plutonium, and their order, may be quite different, or they may vanish.", "The magnetic order is undecided, since the lowest states are too close to rank with confidence."]}, "run_times": {"this_property": ["HSE06 single point with band energies, 2 runs (12 atoms, 3×3×3 k-mesh, bands at 8 k-points, spin-polarised): 21 to 25 min each on 16 vCPUs (Intel Xeon).", "PBEsol+U single point, 2 runs (12 atoms, 8 k-points, spin-polarised): 19 to 45 s each on 4 vCPUs (Intel Xeon).", "PBEsol+U search for the lowest filling of the orbitals (12 atoms, 8 k-points, spin-polarised, light settings): 76 s on 4 vCPUs (Intel Xeon).", "Together these used 12 vCPU-hours."]}}